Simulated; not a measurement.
{"formula": "La2NiAu3Sn4", "space_group": "P-4m2", "property": "Mössbauer parameters", "of": {"nucleus": "119Sn"}, "method": {"name": "r²SCAN", "program": "dft", "known_error": "In our tests its isomer shifts missed 27 measured ones by 0.12 mm/s on average, and its splittings were typically a quarter off, and too large for tin(II)."}, "notes": ["The parameters are for atoms at rest. Velocities are for the γ ray of 23.87 keV. The splitting has the sign of eQVzz, for the excited level's tabulated quadrupole moment Q of −132 mb (Stone, IAEA, INDC(NDS)-0833, 2021). A site's number counts its element's sites in the structure's order.", "The isomer shift is against CaSnO₃ or SnO₂, from the density at the nucleus by a straight line that is fitted to the measured shifts of 27 sites. How well it ranks similar crystals hasn't been tested.", "Spin–orbit coupling is left out, which can move the gradients at and beside Au and Sn. In our tests it moved some heavy elements' by next to nothing, and Bi's in Bi₂Se₃ by over half."], "structure": {"cell": {"a": 4.592, "c": 11.184}, "sites": [["La", "2g", 0, 0.5, 0.2298], ["Ni", "1a", 0, 0, 0], ["Au", "1b", 0.5, 0.5, 0], ["Au", "2g", 0, 0.5, 0.6432], ["Sn", "1c", 0.5, 0.5, 0.5], ["Sn", "1d", 0, 0, 0.5], ["Sn", "2g", 0, 0.5, 0.8807]], "relaxed_in": "r²SCAN", "starting_structure": "a calculated one from the Alexandria database"}, "values": {"sites": {"Sn1": {"isomer_shift_mm_per_s": 2.1, "quadrupole_splitting_mm_per_s": 1.0, "Vzz_1e21_V_per_m2": -12.1, "asymmetry": 0, "Vzz_axis": "along c"}, "Sn2": {"isomer_shift_mm_per_s": 2.11, "quadrupole_splitting_mm_per_s": 1.01, "Vzz_1e21_V_per_m2": -12.1, "asymmetry": 0, "Vzz_axis": "along c"}, "Sn3": {"isomer_shift_mm_per_s": 1.63, "quadrupole_splitting_mm_per_s": 0.44, "Vzz_1e21_V_per_m2": -4.92, "asymmetry": 0.67, "Vzz_axis": "at right angles to c"}}, "mean_isomer_shift_mm_per_s": 1.86}, "ground_state": {"method": "r²SCAN", "program": "dft", "energy_above_hull_meV_per_atom": 55, "magnetic_order": "none"}, "notes_on_the_results": {"notes": ["By Löwdin's projections, Sn1's valence shell holds 1.54 s and 2.86 p electrons, of which the p orbital along the axis of Vzz holds 1.11 electrons, and the two across it 0.88 each on average; Sn2's valence shell holds 1.54 s and 2.86 p electrons, of which the p orbital along the axis of Vzz holds 1.10 electrons, and the two across it 0.88 each on average; Sn3's valence shell holds 1.44 s and 3.18 p electrons, of which the p orbital along the axis of Vzz holds 1.08 electrons, and the two across it 1.05 each on average. These counts move charge from anions to cations, so they compare only between sites with like neighbours, and to about 0.03 electron. In our tests such counts followed large changes of a gradient, but not always those of about 10%. In a few test crystals an s electron was worth about +3.6 mm/s of shift, and a p electron −0.4."]}, "run_times": {"this_property": ["r²SCAN single point with electric field gradients (10 atoms, 1,620 k-points): 42 s on 16 vCPUs (AMD EPYC).", "r²SCAN single point with electric field gradients (10 atoms, 784 k-points): 71 s on 4 vCPUs (AMD EPYC).", "r²SCAN single point (10 atoms, 384 k-points): 53 s on 4 vCPUs (AMD EPYC).", "Together these used 19 vCPU-minutes."]}}